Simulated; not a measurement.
{"formula": "La3AuGa2", "space_group": "P4/mmm", "property": "optical response and colour of a metal", "method": {"name": "r²SCAN", "program": "dft", "known_error": "In our tests on 21 metals, its reflectance near 633 nm missed the measured one by 4 percentage points in the median, but by 19 to 28 in copper, TiN and AuAl₂, and in an earlier test by 38 in VN."}, "notes": ["The spectrum is that of independent particles, without local fields or spin–orbit coupling. The free electrons' damping isn't calculated, but taken as 0.1 eV. The transitions between bands are smeared by 0.1 eV, and their lifetimes, which would smooth peaks and dips, are left out.", "A reflectance is a flat surface's at normal incidence, and the colour is that of its mirror reflection in daylight. They and ε are means over polarisations. The film is free-standing and has that mean ε, and the sunlight is AM1.5G. The sphere is far smaller than the wavelength, and a value for a range is a mean over photon energy. The dip is the lowest clear local minimum from 390 to 750 nm, and its place is only rough.", "r²SCAN misplaces the f levels of La, so the transitions from or to them are unreliable.", "The lowest plasmon is taken as the first energy at which ε₁ rises through zero with an ε₂ under 2, or under 5 if that zero is sharp. The strongest peak of energy loss can lie far higher. Over 8 eV ε₁ often grazes zero, so the plasmon can be many eV wide, and another zero could have counted. Its energy hasn't been tested against measurement."], "structure": {"cell": {"a": 3.711, "c": 11.704}, "sites": [["La", "1a", 0, 0, 0], ["La", "2g", 0, 0, 0.3331], ["Au", "1d", 0.5, 0.5, 0.5], ["Ga", "2h", 0.5, 0.5, 0.1698]], "relaxed_in": "r²SCAN", "starting_structure": "a calculated one from the Alexandria database"}, "values": {"unscreened_plasma_energy_of_free_electrons_eV": 3.61, "least_unscreened_plasma_energy_over_polarisations_eV": 3.51, "polarisation_of_plasmon_and_onset": "none, as they are those of the mean ε", "lowest_plasmon_eV": 12.21, "interband_onset_eV": null, "reflectance_percent": {"450 nm": 57, "550 nm": 65, "633 nm": 60, "650 nm": 62}, "permittivity_at_633_nm": {"ε1": -6.1, "ε2": 20}, "dip_in_reflectance": {"wavelength_nm": 610, "reflectance_percent": 59}, "interband_ε2": {"0.5 eV": 40, "0.75 eV": 33, "1 eV": 42, "1.25 eV": 40, "1.5 eV": 37, "2 eV": 20, "3 eV": 8.6, "5 eV": 7.3}, "plasmonic_quality_−ε1/ε2_at_633_nm": 0.31, "colour_CIELAB": {"L*": 83, "a*": -5, "b*": 5, "C*": 7}, "sunlight_absorbed_by_an_opaque_piece_percent": 38, "daylight_through_a_10_nm_film_percent": 22, "width_of_hyperbolic_range_eV": 0.0, "absorption_of_a_small_sphere_in_water_um2_per_um3": {"400 to 700 nm": 20, "700 to 1350 nm": 3.9}, "mean_interband_ε2_from_800_to_2500_nm": 38}, "ground_state": {"method": "r²SCAN", "program": "dft", "energy_above_hull_meV_per_atom": 78, "magnetic_order": "none"}, "notes_on_the_results": {"notes": ["The free electrons' plasma energy is 3.61 eV (3.7 across c and 3.5 along c). The mean ε₁ first rises through zero at 0.67 eV, but with an ε₂ of 35 that is too damped to count as a plasmon. The lowest zero that is sharp, or has little loss, is the plasmon at 12.21 eV. By axis, the lowest plasmons are: none under 8 eV (a zero at 0.65 eV is too damped) across c and 4.34 eV along c.", "Up to 8 eV, the mean ε₂ of the transitions between bands has local peaks of 42 at 1.0 eV and 7.5 at 4.9 eV. It is already over 1 at 0.3 eV, the lowest energy that is looked at, so no onset is given. A clear window, in which it stays under 1 just above the plasmon, is looked for only where the plasmon lies under 5 eV.", "At 633 nm, depending on the polarisation, it reflects 62% across c and 58% along c, a contrast of 4 points.", "Between 0.5 and 5 eV, a small sphere of it in water absorbs with its most prominent peak at 4.28 eV, where its cross-section for each volume is 72 μm² per μm³ and ε is −0.74 + 3.9i for the polarisation that absorbs most. The sphere's plasmon needs ε₁ near −3.5 and a small ε₂.", "From 0.65 eV to 1.38 eV, ε₁ is negative for one polarisation and positive for another, and that is the widest of several such stretches. But to count as hyperbolic it has to be larger in size than ε₂ in both, and no such range is 0.05 eV wide. Within that stretch it comes nearest at 1.25 eV, where ε is 6.3 + 44i across c and −4.7 + 34i along c."]}, "run_times": {"this_property": ["r²SCAN single point with independent-particle optics (6 atoms, 392 k-points, 122 bands, k·p interpolation between the k-points): 52 s on 4 vCPUs (AMD EPYC)."]}}